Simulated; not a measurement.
{"formula": "CaCu2O3", "space_group": "Pmmn", "property": "lattice thermal conductivity", "of": {"temperature_K": 600}, "method": {"name": "the phonons' Boltzmann equation with three-phonon, four-phonon and isotope scattering but none by spins, and wave-like tunnelling between branches, on forces from r²SCAN", "program": "Our DFT code, phono3py 4.13 and FourPhonon 1.3, with our own scripts for the force constants", "known_error": "In our test of r²SCAN near 300 K on 7 crystals with such strongly damped phonons, it was typically a factor of 1.4 from the measured value, and mostly too low. None of those was a metal or a magnet, or held hydrogen."}, "notes": ["The crystal is taken as perfectly ordered, and any mixing of its elements on one kind of site, as in a solid solution, would usually lower the conductivity, and greatly if their masses differ widely.", "The conductivity is a mean over directions, for the perfect lattice as it is at 0 K, whether or not that survives to this temperature.", "The force constants were fitted to the forces in 58 randomly displaced supercells, with Born charges found by perturbation theory in our DFT code with PBEsol+U, on the crystal as relaxed in that.", "The strongest bonds set the cubic forces' share, which says little of a loosely held atom.", "The carriers' medians are weighted by the heat that each mode carries, and that of the free path needn't be the product of the other two. These medians follow whichever modes still carry the heat, so more scattering can raise them.", "The carriers' speed along a direction is only its part that way, and the figures that name no direction are of the mean.", "Branches are counted from the lowest at each wavevector.", "The phonons' mesh has 715 wavevectors, and a listed mode's share of the heat is that of all its equivalent wavevectors together. The modes nearest Γ also stand for the longer waves that the mesh misses, so their shares, and those of the lowest frequencies, depend on the mesh.", "Tunnelling between branches is in the conductivity, and is left out of the shares of the heat and of the medians. Tunnelling isn't calculated again for any figure in grains, with one isotope or without four-phonon scattering.", "The grains' walls are taken to scatter every phonon.", "The heat capacity and the diffusivity too are the vibrations' alone.", "Wavevectors q are in the reciprocal axes of the conventional cell.", "The remaining notes are on the crystal's structure and ground state.", "r²SCAN can choose the wrong magnetic order, or give one to a crystal that really has none."], "caution": "Some of these results are doubtful; see the notes after them.", "structure": {"origin_choice": 2, "cell": {"a": 4.046, "b": 10.249, "c": 3.524}, "sites": [["Ca", "2a", 0.25, 0.25, 0.1164], ["Cu", "4e", 0.25, 0.5846, 0.377], ["O", "2b", 0.25, 0.75, 0.1526], ["O", "4e", 0.25, 0.0844, 0.5908]], "relaxed_in": "r²SCAN", "starting_structure": "a calculated one from the Materials Project"}, "values": {"conductivity_W_per_m_K": 3.9, "conductivity_by_axis_W_per_m_K": {"a": 5.0, "b": 4.8, "c": 1.8}, "isotopically_pure_conductivity_W_per_m_K": 3.9, "conductivity_in_100_nm_grains_W_per_m_K": 3.1, "lattice_thermal_diffusivity_mm2_per_s": 1.2, "isochoric_heat_capacity_MJ_per_m3_K": 3.22, "heat_carriers": {"median_free_path_nm": 6.9, "median_speed_km_per_s": 2.8, "median_lifetime_ps": 2.6, "percent_of_heat_capacity_that_carries_half_the_heat": 1.5}, "heat_carriers_along_the_best_direction": {"median_speed_km_per_s": 2.2, "median_lifetime_ps": 1.6, "percent_of_heat_capacity_that_carries_half_the_heat": 3.0}, "heat_carriers_along_the_worst_direction": {"median_speed_km_per_s": 1.6, "median_lifetime_ps": 4.8, "percent_of_heat_capacity_that_carries_half_the_heat": 0.46}, "frequency_below_which_heat_is_carried_cm-1": {"50%": 77, "90%": 230}, "percent_of_heat_by_frequency_cm-1": {"0 to 50": 35, "50 to 100": 26, "100 to 150": 18, "150 to 200": 7, "200 to 250": 5, "250 to 300": 2, "300 to 350": 1, "350 to 400": 2, "over 400": 3}, "percent_of_heat_by_branch": {"1": 12, "2": 30, "3": 15, "4": 7, "5": 7, "6": 5, "7 to 36": 25}, "modes_that_carry_the_most_heat": [{"branch": 2, "at": "q = (0, 1/5, 0)", "equivalent_wavevectors": 2, "frequency_cm-1": 27, "speed_km_per_s": 4.2, "lifetime_ps": 120, "percent_of_heat": 8.0}, {"branch": 2, "at": "q = (0, 1/5, 1/13)", "equivalent_wavevectors": 4, "frequency_cm-1": 31, "speed_km_per_s": 3.7, "lifetime_ps": 44, "percent_of_heat": 4.5}, {"branch": 2, "at": "q = (1/11, 0, 0)", "equivalent_wavevectors": 2, "frequency_cm-1": 31, "speed_km_per_s": 4.0, "lifetime_ps": 48, "percent_of_heat": 3.7}, {"branch": 2, "at": "q = (1/11, 0, 1/13)", "equivalent_wavevectors": 4, "frequency_cm-1": 33, "speed_km_per_s": 3.7, "lifetime_ps": 20, "percent_of_heat": 2.1}, {"branch": 3, "at": "q = (0, 2/5, 1/13)", "equivalent_wavevectors": 4, "frequency_cm-1": 56, "speed_km_per_s": 3.9, "lifetime_ps": 22, "percent_of_heat": 2.0}, {"branch": 2, "at": "q = (0, 0, 1/13)", "equivalent_wavevectors": 2, "frequency_cm-1": 16, "speed_km_per_s": 2.2, "lifetime_ps": 71, "percent_of_heat": 1.6}, {"branch": 3, "at": "q = (0, 2/5, 0)", "equivalent_wavevectors": 2, "frequency_cm-1": 54, "speed_km_per_s": 4.1, "lifetime_ps": 29, "percent_of_heat": 1.5}, {"branch": 3, "at": "q = (0, 0, 1/13)", "equivalent_wavevectors": 2, "frequency_cm-1": 28, "speed_km_per_s": 3.7, "lifetime_ps": 18, "percent_of_heat": 1.2}], "heat_capacity_weighted_anharmonic_linewidth_percent_of_frequency": 5.6, "cubic_forces_at_classical_thermal_displacements_percent_of_harmonic": 28, "four_phonon_percent_of_heat_carrying_phonons_scattering": 13, "tunnelling_percent_of_conductivity": 13}, "ground_state": {"method": "r²SCAN", "program": "our DFT code", "energy_above_hull_meV_per_atom": 36, "magnetic_order": "antiferromagnetic"}, "notes_on_the_results": {"notes": ["The forces are those of the antiferromagnetic state that was calculated, at 0 K. Its spins then have less symmetry than the crystal, so the fit averages the force constants over their domains, and misses the harmonic forces by 0.9%. Heat that the spins carry is left out, and so is their scattering of phonons. That scattering would lower the lattice's part, above all where the spins are disordered. In our test at 300 K, MnF₂, MnO and MnTe, and NiO and Fe₂O₃ with a U, came out at 0.7 to 1.4 times their measured conductivities, but Cr₂O₃ at 3.4 times.", "The conductivity would be 14% higher without four-phonon scattering, and 2% lower in the relaxation-time approximation.", "Our own correction for the longest sound waves, which phono3py's mesh samples poorly, gives 10% of the conductivity.", "At 600 K its phonons are strongly damped. Heat then also shifts their frequencies, which is left out, and can change the value by a third or more.", "A separate calculation of its harmonic spectrum, by frozen waves, found no imaginary mode at its own wavevectors.", "The remaining notes are on the crystal's structure and ground state.", "An estimate puts this formula's other structure higher. It rests on a stored DFT result in VASP's r²SCAN, shifted by a fit to the scale of our DFT code's r²SCAN. Only the shift depends on a structure that a learned potential relaxed.", "Without a U, the gap in r²SCAN of a compound with moments on an open d shell can be several times too narrow."]}, "run_times": {"this_property": ["Drawing of randomly displaced supercells: 2 s on 4 vCPUs (AMD EPYC).", "Our DFT code, r²SCAN single point, 62 runs (spin-polarised): from 30 s (72 atoms, 2×2×2 k-mesh) to 2.4 min (120 atoms, 2×2×2 k-mesh) on 16 vCPUs, summing to 65 min.", "Our DFT code, PBEsol+U single point, 4 runs (24 atoms, spin-polarised): from 10 s (18 k-points, light settings) to 20 s (40 k-points) on 4 vCPUs (AMD EPYC), summing to 62 s.", "Our DFT code, PBEsol+U single point (24 atoms, 144 k-points, spin-polarised): 17 s on 16 vCPUs (AMD EPYC).", "Our DFT code, PBEsol+U search for the lowest filling of the orbitals, 2 runs (24 atoms, 8 k-points, spin-polarised, light settings): 8 to 18 s each on 4 vCPUs (AMD EPYC).", "Our DFT code, PBEsol+U relaxation (24 atoms, 40 k-points, spin-polarised, 6 steps): 14 s on 16 vCPUs (AMD EPYC).", "Our DFT code, PBEsol+U single point with band energies, 3 runs (24 atoms, 144 k-points, spin-polarised): from 13 s (bands at 20 k-points) to 30 s (bands at 100 k-points) on 16 vCPUs (AMD EPYC), summing to 63 s.", "Our DFT code, PBEsol+U DFPT permittivity and Born charges with their ground state (24 atoms, 84 k-points, 128-point k-mesh for the field's response in a reduced basis, spin-polarised): 8.6 min on 16 vCPUs (AMD EPYC).", "phono3py and FourPhonon, phonon Boltzmann transport with three-phonon scattering and randomly sampled four-phonon processes, after a fit of force constants to given forces (12 atoms, 715 three-phonon q-points): 3.8 min on 16 vCPUs (AMD EPYC).", "Together these used 21 vCPU-hours."]}}